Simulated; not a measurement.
{"material": "amorphous Ta₂O₅", "defect": "interstitial Zn", "method": "These results are calculated by density functional theory, in the hybrid HSE06 unless a key names another functional. The film is modelled by 6 periodic cells, with no surface, which were chosen from 8 for a low energy and a wide gap. First the learned potential PET-MAD-S 1.6 quenched them from the melt at about 70 K/ps, with springs to keep hot anions from pairing. r²SCAN then aged each by keeping whichever of over 100 local disturbances lowered it, and r²SCAN+rVV10 relaxed it to zero stress. Plain r²SCAN then relaxed its atoms once more. Each site is a random hollow of a cell. The film only relaxes about the defect, and isn't melted or annealed with it, so an impurity that was there during growth may be bonded otherwise. The search can move the defect by a bond or more, and to another place at each charge. Our plane-wave PAW DFT code relaxed each charge at fixed volume and spin, first in r²SCAN (500 eV) from distorted starts and from the neighbouring charges' structures, and then in HSE06 (450 eV) from the best of those, at Γ. Spin–orbit coupling and zero-point motion are left out. Charged cells have Kumagai and Oba's correction, and vertical levels that of Gake et al., both in our own code, with the film's dielectric constants from perturbation theory in r²SCAN, at Γ in one to three of its cells.", "known_error": "In our tests, mostly on vacancies, H and main-group guests in oxides and nitrides, a site's thermodynamic level in HSE06 moved by 0.05 eV in VASP at the same structures (root mean square), by 0.2 in a cell four times as large, and by 0.2 with 60% more starts, which moved a mean of six sites by 0.1. Most hardly moved, and a few by 1 eV or more. Those starts moved HSE06's vertical levels by 0.4 eV, and formation energies in both HSE06 and r²SCAN by 0.2, apart from two sites in Si₃N₄. Where we compared them, HSE06's gaps of such cells lay from about 1.5 eV under measured ones (SiO₂ and AlN) to about 1 over (Nb₂O₅), so whether a level near an edge is in a real film's gap isn't settled.", "check_against_measurements": "In HSE06, eleven vertical levels in amorphous oxides were 0.9 eV from measured absorption, photoemission and detrapping energies (root mean square), which misses our bar of 0.6, though an absorption also has the attraction that these leave out. The error in a change was 1.2 eV, against 2.1 for predicting none. HSE06's thermodynamic levels in two silicate glasses failed against redox potentials in melts: under 80% of pairs were in order, and changes were worse than predicting none. A melt compensates each charge and these cells don't, and the errors follow the defect's charge, by about 1 eV for each unit.", "definitions": "A level is the Fermi level at which two relaxed charges are equal in energy, whatever barrier lies between them. A vertical level keeps the atoms of its first charge, and has no attraction between electron and hole. Each method's edges are its own highest filled and lowest empty levels of the same cell with nothing added. They can be tail states, and they and the film's own traps can lie on the miscoordinated atoms that a fast quench leaves. U is the level at which a charge gains an electron less that at which it loses one. It is given only at sites where every carrier is on or beside the defect, and the spin on the Zn changes in both steps with no bond between anions made or broken, so its mean needn't be the difference of the mean levels. A carrier counts as spread if under about half of it lies in a sphere of 15 atoms' volume. So small a cell can't hold a shallow, hydrogen-like state. A state with no unpaired electron is spin-restricted. Each method has its own state of each charge, which is the lowest that it found, except that one with a spread carrier has to be 0.7 eV lower to count, and one with a carrier trapped elsewhere 0.5 eV. Charges that weren't tried can be lower, as the film itself can trap further carriers. A bond is any contact within 0.45 Å of the covalent radii's sum that no third atom bridges at over 80°. Formation energies have the Fermi level at the method's own valence edge, and exchange atoms with hcp Zn. They leave out what the glass itself gained, where undoing the defect shows a gain. If the Zn held all the change, its formal valence would be the charge. An atom's spin or share is that in its Voronoi cell.", "charges_tried": ["+2", "+1", "0"], "site": "2 of 6", "place_angstrom": [10.0, 8.58, 2.77], "the_host_cells_atoms_by_number_of_bonds_in_r2scan": {"O": {"2": 39, "3": 36}, "Ta": {"5": 3, "6": 19, "7": 7, "8": 1}}, "structure_before_relaxing_made_from_the_r2scan_host": {"lattice_angstrom": [[10.972, 0.326, 0.178], [0.326, 10.692, 0.306], [0.178, 0.302, 11.403]], "positions_angstrom": {"O1": [9.12, 1.11, 5.41], "O2": [6.64, 9.66, 9.04], "O3": [6.94, 6.23, 7.43], "O4": [2.41, 11.3, 6.2], "O5": [-0.69, 6.85, 5.86], "O6": [0.71, 10.57, 8.87], "O7": [4.7, 2.61, 10.35], "O8": [5.0, 7.22, 8.99], "O9": [5.05, 10.96, 4.93], "O10": [4.13, 5.21, 5.41], "O11": [1.78, 2.2, 9.85], "O12": [7.24, 2.14, 0.61], "O13": [6.12, 8.64, 3.87], "O14": [2.3, 6.56, 7.61], "O15": [3.1, 6.68, 10.69], "O16": [1.21, -0.17, 0.06], "O17": [9.2, 5.9, 4.28], "O18": [11.85, 8.94, 10.78], "O19": [10.72, 2.73, 11.84], "O20": [6.11, 3.66, 3.48], "O21": [3.36, 7.73, 4.37], "O22": [10.75, 1.38, 3.61], "O23": [0.74, 7.41, 3.54], "O24": [1.09, 4.45, 0.43], "O25": [10.9, 8.22, 8.24], "O26": [6.83, 5.93, 4.72], "O27": [7.34, 10.65, 6.46], "O28": [9.76, 2.86, 9.66], "O29": [2.49, 4.42, 9.53], "O30": [5.36, 8.13, 11.57], "O31": [5.08, 6.54, 2.51], "O32": [4.83, 9.87, 7.11], "O33": [9.37, 0.71, 1.64], "O34": [8.5, 4.32, 6.14], "O35": [7.92, 8.31, 6.05], "O36": [9.06, 9.84, 4.25], "O37": [0.17, 4.16, 8.31], "O38": [1.68, 2.04, 1.8], "O39": [10.62, 2.53, 6.91], "O40": [9.73, 5.13, 11.0], "O41": [7.64, 4.14, 8.94], "O42": [5.32, 7.67, 6.09], "O43": [-1.21, 10.54, 10.7], "O44": [2.3, 7.06, 1.43], "O45": [9.37, 5.84, 7.84], "O46": [1.03, 5.11, 5.94], "O47": [9.27, 8.24, 10.52], "O48": [0.05, 4.51, 2.79], "O49": [8.17, 2.11, 7.61], "O50": [3.13, 0.96, 8.37], "O51": [4.05, 9.06, 2.14], "O52": [7.53, 6.54, 10.31], "O53": [1.52, 9.93, 2.88], "O54": [2.13, 5.14, 3.78], "O55": [3.35, 3.11, 3.4], "O56": [2.87, 3.1, 7.06], "O57": [10.34, 6.9, 1.13], "O58": [4.72, 1.64, 1.7], "O59": [1.23, 2.74, 4.7], "O60": [5.44, 5.37, 10.97], "O61": [3.26, 9.29, 9.56], "O62": [6.61, 10.23, 1.36], "O63": [3.38, 4.55, 1.39], "O64": [5.05, 10.72, 10.9], "O65": [4.38, 2.5, 5.35], "O66": [4.72, 4.62, 8.47], "O67": [7.19, 1.25, 9.94], "O68": [7.52, 7.62, 1.45], "O69": [7.94, 5.13, 1.75], "O70": [11.21, 10.17, 6.13], "O71": [0.66, 6.06, 9.71], "O72": [6.82, 1.14, 3.43], "O73": [8.72, 3.01, 3.49], "O74": [9.09, 10.19, 8.16], "O75": [5.35, 1.66, 7.69], "Ta76": [2.46, 8.34, 2.86], "Ta77": [4.45, 6.31, 12.17], "Ta78": [7.82, 4.61, 3.48], "Ta79": [5.12, 9.08, 9.89], "Ta80": [0.24, 5.82, 4.24], "Ta81": [0.33, 6.09, 7.58], "Ta82": [2.77, 3.79, 5.21], "Ta83": [5.98, 8.61, 1.94], "Ta84": [0.95, 6.64, -0.04], "Ta85": [8.39, 6.34, 6.15], "Ta86": [1.78, 3.88, 2.24], "Ta87": [0.42, 0.71, 1.55], "Ta88": [5.6, 1.16, 0.05], "Ta89": [11.29, 4.23, 10.46], "Ta90": [8.83, 1.56, -0.27], "Ta91": [9.37, 9.85, 6.15], "Ta92": [8.78, 6.74, 11.74], "Ta93": [8.68, 1.03, 3.46], "Ta94": [0.26, 1.14, 5.36], "Ta95": [10.26, 9.46, 9.58], "Ta96": [5.11, 2.06, 3.51], "Ta97": [3.45, 2.87, 8.94], "Ta98": [7.32, 11.47, 8.37], "Ta99": [3.45, 6.04, 8.92], "Ta100": [6.5, 5.53, 9.11], "Ta101": [6.09, 9.38, 5.7], "Ta102": [3.84, 0.93, 6.44], "Ta103": [4.97, 6.63, 4.59], "Ta104": [2.15, 10.82, 9.91], "Ta105": [9.28, 3.69, 7.79], "Zn106": [10.0, 8.58, 2.77]}}, "gap_in_hse06_ev": 4.84, "gap_in_r2scan_ev": 3.73, "levels": [{"charges": "+2/+1", "above_valence_edge_in_hse06_ev": 4.19, "below_conduction_edge_in_hse06_ev": 0.66, "above_valence_edge_in_r2scan_ev": 3.38, "notes_on_hse06": ["Here a carrier lies mainly on the film's atoms beyond the defect's first neighbours at charge +1, in a trap that the film has anyway or that the defect made."]}, {"charges": "+1/0", "above_valence_edge_in_hse06_ev": 4.11, "below_conduction_edge_in_hse06_ev": 0.73, "above_valence_edge_in_r2scan_ev": 3.28, "notes_on_hse06": ["Here a carrier lies mainly on the film's atoms beyond the defect's first neighbours at charge +1, in a trap that the film has anyway or that the defect made."]}, {"charges": "+2/0", "above_valence_edge_in_hse06_ev": 4.15, "below_conduction_edge_in_hse06_ev": 0.69, "above_valence_edge_in_r2scan_ev": 3.33}], "vertical_levels": [{"from_charge": "0", "to_charge": "+1", "above_valence_edge_in_hse06_ev": 2.14, "below_conduction_edge_in_hse06_ev": 2.71}], "states_in_hse06": [{"charge": "+2", "unpaired_electrons": 0, "lowest_of_the_charges_tried_at_fermi_levels": "below 4.15 eV", "formation_energy_in_r2scan_ev": -5.13, "correction_included_in_hse06_ev": 0.54, "bonds_of_the_added_Zn": "O at 1.94, O at 1.96, O at 1.96 Å", "unpaired_electrons_tried_in_either_method": [0], "starts": {"HSE06": 1, "r²SCAN": 7}, "largest_force_ev_per_angstrom": 0.027, "relaxed_positions_of_atoms_that_moved_over_0.15_angstrom": {"O17": [9.18, 6.38, 4.02], "O25": [10.78, 8.08, 8.28], "O34": [8.59, 4.5, 5.55], "O36": [9.14, 9.77, 4.12], "O45": [9.39, 5.54, 7.66], "O49": [8.11, 2.16, 7.49], "O68": [7.69, 7.74, 1.65], "O73": [8.72, 2.96, 3.27], "Ta89": [11.44, 4.19, 10.49], "Ta92": [8.82, 6.57, 11.76], "Ta105": [9.33, 3.56, 7.91], "Zn106": [8.91, 8.11, 3.13]}}, {"charge": "+1", "unpaired_electrons": 1, "carriers": "some trapped elsewhere in the film", "formation_energy_in_r2scan_ev": -1.75, "correction_included_in_hse06_ev": 0.23, "bonds_of_the_added_Zn": "O at 1.96, O at 2.00, O at 2.02, O at 2.27 Å", "atoms_with_most_spin": [{"atom": "Ta91", "spin": 0.53, "from_the_added_atom_angstrom": 3.7, "bonds": "O at 1.90, O at 2.03, O at 2.09, O at 2.10, O at 2.12, O at 2.16 Å"}, {"atom": "Ta93", "spin": 0.12, "from_the_added_atom_angstrom": 3.7, "bonds": "O at 1.86, O at 1.94, O at 1.98, O at 2.00, O at 2.03, O at 2.14 Å"}], "unpaired_electrons_tried_in_either_method": [1], "starts": {"HSE06": 2, "r²SCAN": 14}, "largest_force_ev_per_angstrom": 0.012, "relaxed_positions_of_atoms_that_moved_over_0.15_angstrom": {"O17": [9.2, 6.35, 4.01], "O25": [10.83, 8.09, 8.28], "O34": [8.59, 4.49, 5.54], "O36": [9.26, 9.69, 3.98], "O45": [9.4, 5.55, 7.65], "O57": [10.31, 6.98, 1.25], "O68": [7.7, 7.75, 1.63], "O73": [8.71, 2.93, 3.22], "Ta78": [7.91, 4.53, 3.59], "Ta89": [11.45, 4.2, 10.52], "Ta92": [8.79, 6.58, 11.75], "Ta105": [9.35, 3.56, 7.93], "Zn106": [9.21, 8.04, 2.94]}}, {"charge": "0", "unpaired_electrons": 0, "carriers": "on or beside the defect", "lowest_of_the_charges_tried_at_fermi_levels": "above 4.15 eV", "formation_energy_in_r2scan_ev": 1.53, "bonds_of_the_added_Zn": "O at 2.12, O at 2.25, Ta at 2.88 Å", "other_minima": [{"uncorrected_energy_over_this_in_hse06_ev": 0.32, "unpaired_electrons": 2, "carriers": "some trapped elsewhere in the film"}], "unpaired_electrons_tried_in_either_method": [0, 2], "starts": {"HSE06": 2, "r²SCAN": 30}, "largest_force_ev_per_angstrom": 0.014, "relaxed_positions_of_atoms_that_moved_over_0.15_angstrom": {"O36": [9.19, 9.84, 4.15], "O53": [2.07, 10.32, 3.09], "Ta76": [2.45, 8.54, 2.81], "Zn106": [10.53, 9.02, 2.54]}}]}